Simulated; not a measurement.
{"formula": "TlI", "space_group": "Pm-3m", "property": "relaxed structure and ground state", "method": {"name": "r²SCAN+rVV10", "program": "dft", "spin_orbit_shift_from": {"band gap": "r²SCAN+rVV10+SOC", "formation energy": "r²SCAN+rVV10+SOC"}, "in_general": "The crystal is relaxed with density functional theory in a plane-wave PAW code, using r²SCAN+rVV10, with spin. That is r²SCAN, a meta-GGA functional, with the nonlocal rVV10 term for dispersion forces. DFT starts from a learned potential's guess (PET-MAD or PET-OMat) where that lies near the starting structure, and from the starting structure too where the guess goes far. A few collinear magnetic orders are tried wherever a moment survives, and the relaxation keeps the starting symmetry unless such an order lowers it. All this is at 0 K, for perfectly ordered crystals, without zero-point energy, spin–orbit coupling or a Hubbard U."}, "values": {"volume_Å3_per_atom": 36.67, "density_g_per_cm3": 7.5, "formation_energy_eV_per_atom": -0.715, "cohesive_energy_eV_per_atom": 2.62, "band_gap_eV": 1.88, "least_direct_gap_eV": 2.34, "formation_energy_with_spin_orbit_eV_per_atom": -0.628, "band_gap_with_spin_orbit_eV": 0.98, "magnetic_order": "none"}, "structure": {"cell": {"a": 4.186}, "sites": [["Tl", "1a", 0, 0, 0], ["I", "1b", 0.5, 0.5, 0.5]], "relaxed_in": "r²SCAN+rVV10", "starting_structure": "a calculated one from the Materials Project", "before_relaxation": {"space_group": "Pm-3m", "cell": {"a": 4.238}, "sites": [["Tl", "1a", 0, 0, 0], ["I", "1b", 0.5, 0.5, 0.5]]}}, "notes_on_the_results": {"notes": ["Relaxed TlI: space group Pm-3m, 2 atoms in the primitive cell, 36.67 Å³ per atom, 7.50 g/cm³", "Neighbours: Tl has 8 I at 3.62 Å [TlI₈ cube]. I has 8 Tl at 3.62 Å.", "Formation energy: −0.715 eV per atom, from hcp Tl (space group P6_3/mmc) and solid I₂ (space group Cmce).", "Magnetism: no moments survive from a start with parallel spins.", "Band gap (r²SCAN+rVV10): 1.88 eV, indirect, from a point near k = (0.17, 0.17, 0.17) to R. The least direct gap is 2.34 eV, at X. Here k is in the reciprocal axes of the conventional cell.", "Band gap in r²SCAN+rVV10, with spin–orbit coupling: 0.98 eV, against 1.88 eV without it. With it the least direct gap is 1.96 eV.", "In r²SCAN+rVV10 the coupling raises the formation energy by 0.087 eV per atom, to −0.628."]}, "run_times": {"this_calculation": ["r²SCAN+rVV10 single point, 2 runs (2 atoms): 1 s (5×5×5 k-mesh) and 5 s (108 k-points, spin-polarised) on 4 vCPUs (Intel Xeon).", "r²SCAN+rVV10 relaxation, 2 runs (2 atoms): 19 s (108 k-points, 7 steps) and 31 s (500 k-points, 4 steps) on 4 vCPUs (Intel Xeon).", "r²SCAN+rVV10 single point with band energies, 3 runs (2 atoms, 128 k-points): from 3 s (bands at 18 k-points) to 4 s (bands at 7 k-points) on 4 vCPUs (Intel Xeon), summing to 11 s.", "r²SCAN+rVV10+SOC single point with band energies, 2 runs (2 atoms, 5×5×5 k-mesh): 6 s (bands at 8 k-points) and 23 s (with a search for the band edges over many further k-points) on 4 vCPUs (Intel Xeon).", "Together these used 6.4 vCPU-minutes."]}}